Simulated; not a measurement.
{"formula": "RbFeRuCl6", "space_group": "C2", "property": "magnetic ground state among collinear orders", "method": {"name": "r²SCAN+U+rVV10 (U = 2.5 eV on Fe)", "program": "dft", "known_error": "On oxides and halides with a U in our tests, it told rightly whether a magnet has a net moment or is an antiferromagnet in 158 of 184, missed measured ordered moments by 0.3 μB on average, and gave an order to 10 of 11 that really have none. Its competing phases and elements may have used any of our builds. Put on one zero, their energies agreed within 0.13 meV per atom in nine of ten, but about one magnetic run in fifty ended in another state."}, "notes": ["The moments are spins alone, and a site's is that within a sphere whose radius is about 0.4 of its atom's shortest bond. That holds only a third to three quarters of a 4d or 5d ion's spin.", "A label such as Cl1 counts that element's sites, in the structure's order.", "The crystal's structure is within 0.1 Å of space group P312.", "With a U, an order of the d orbitals can distort a crystal far more than it really does."], "caution": "Some of these results are doubtful; see the notes after them.", "values": {"magnetic_order": "ferromagnetic", "kind_of_order_is_decided_in_this_method": false, "net_moment_μB_per_formula_unit": 5.0, "magnetisation_T": 0.23, "site_moments_μB": {"Fe": 3.62, "Ru": 0.72, "Cl1": 0.04, "Cl3": 0.04, "Cl2": 0.06}, "list_of_orders_from_another_structure_or_filling": [{"order": "spins opposed in 2/3 of the Fe–Fe pairs at 6.13 Å and half at 7.47 Å", "energy_meV_per_magnetic_atom": -198}, {"order": "spins opposed in 2/3 of the Fe–Fe pairs at 6.13 Å and all at 7.47 Å", "energy_meV_per_magnetic_atom": -191}, {"order": "spins opposed in 2/3 of the Fe–Fe pairs at 6.13 Å and none at 7.47 Å", "energy_meV_per_magnetic_atom": -191}, {"order": "spins opposed in none of the Fe–Fe pairs at 6.13 Å and all at 7.47 Å (0.3 μB on Ru)", "energy_meV_per_magnetic_atom": 0.0}, {"order": "parallel spins (0.3 μB on Ru)", "energy_meV_per_magnetic_atom": 0}]}, "structure": {"cell": {"a": 6.265, "b": 10.871, "c": 7.294, "beta": 90.33}, "sites": [["Rb", "2a", 0, 0, 0], ["Fe", "2b", 0, 0.3319, 0.5], ["Ru", "2b", 0, 0.6672, 0.5], ["Cl", "4c", 0.1288, 0.5053, 0.6905], ["Cl", "4c", 0.1697, 0.8127, 0.6886], ["Cl", "4c", 0.1896, 0.178, 0.6866]], "relaxed_in": "r²SCAN+U+rVV10 (U = 2.5 eV on Fe)", "starting_structure": "a calculated one from the Alexandria database"}, "ground_state": {"method": "r²SCAN+U+rVV10", "program": "dft", "energy_above_hull_meV_per_atom": 45}, "notes_on_the_results": {"notes": ["By their coarse meshes of k-points, the list's energies can be several meV off.", "The crystal's relaxation began in space group P312 with 9 atoms in the primitive cell, and didn't keep that symmetry.", "The magnetic order is undecided, since the lowest states are too close to rank with confidence. One of them has opposed spins and no net moment, and the values are for another.", "This is the lowest state found from six collinear starts. The list's distances and energies, per Fe or Ru atom, are from rougher runs with fewer k-points, on the structure to which parallel spins first relaxed. With the two compared states relaxed and with the full k-points, the best other state lies 0.3 meV per Fe or Ru atom higher. The gap depends on the order: in r²SCAN+U+rVV10 and on the same k-points, another state, with opposed spins and no net moment, has a gap that is 0.07 eV wider. The list leaves out the state without moments, which lies at +840.", "Parallel spins gain 263 meV per Fe or Ru atom by a distortion that changes the crystal's symmetry, to which an opposed order led, and the comparison allows for that.", "The list is from before parallel spins gained 263 meV per Fe or Ru atom, so its differences hold much of that gain, and aren't couplings of the spins.", "The electrons with a U may settle in several states, and this is the lowest that a search found in this cell. The orbitals with a U have less symmetry than the starting structure, and the atoms were free to follow.", "The crystal has moments on Ru, which has no U, and in our tests on such compounds the gap in r²SCAN+U+rVV10 was typically a third of HSE06's.", "The ground state leaves out spin–orbit coupling, which is strong on Ru, and can change or remove the moments, and with them the order and any gap."]}}